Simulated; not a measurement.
{"reaction": "[Ru(C₂H₈N₂)(H₂O)₄]²⁺ ⇌ [Ru(C₂H₈N₂)(OH)(H₂O)₃]⁺ + H⁺", "what": "Loss of a proton from Ru(II) with 1 × ethylenediamine, at a net charge of +2", "ligand": {"name": "ethylenediamine", "as_a_neutral_molecule": "C₂H₈N₂", "SMILES_without_its_movable_protons,_and_with_its_donors_numbered": "[NH2:1]CC[NH2:2]"}, "about": "An equilibrium in water at 25 °C and infinite dilution, of the sort that decides what wet etches, cleans and polishes dissolve and keep in solution. A complex here has one central atom, and is given in its lowest form found, with whatever number of bound waters that has. Ions and ligands are crossed to fill series, so many of these species would really precipitate, polymerise or react further, or form too slowly to be seen, and none of that is considered.", "series": ["Loss of a proton from M(II) with 1 × ethylenediamine, at a net charge of +2", "Loss of a proton from Ru(II) with 1 × L, at a net charge of +2", "Loss of a proton from Ru(II) with n × ethylenediamine, at a net charge of +2", "Loss of a proton from Ru(II) with 1 × ethylenediamine, at a net charge of q"], "method": {"solvent": "There are two models of the water, both inside a continuum. The fuller one gives each solute 12 explicit outer waters, beyond any that are bound to its centre. The other has no outer waters. The continuum has no hydrogen bonds, and hydrates small or highly charged ions too weakly, so without outer waters a reaction that neutralises charge is often too favourable by many powers of ten.", "structures": "The learned potential OrbMol-v2, with a cheap continuum and corrections from DFT, searched the number of bound waters, the donors, the protons' places, the shape and the conformation. The lowest forms were then relaxed in B3LYP-D4 by PySCF, in C-PCM water with SMD's radii, with def2-SVP on H to F, def2-TZVP on heavier atoms (less the main groups' f functions), and diffuse functions on N, chalcogens and halogens. They were ranked by their free energy in ωB97M-V, the main method, less 8 kJ/mol for each bound water, which is our estimate of its gain from outer waters. The lowest was given outer waters, as were any close second and any likely form with one or two more bound waters, which may last only among outer ones. The lowest of those was then taken, by that method and the potential's vibrations, or by DFT's own where those were in doubt. It's used in every method. The model with no outer waters uses the form from which that cluster was begun, which needn't be its own lowest. Except under its clusters, a species is described below as it is with no outer waters.", "outer_waters": "The learned potential searched about 250 arrangements of the outer waters on that form, and B3LYP-D4 relaxed the whole of the likeliest cluster in which the solute keeps its protons and ligands. Its vibrations are from one-sided differences of DFT's forces, less the potential's estimate of their anharmonic error. A solute X has the chemical potential of X(H₂O)₁₂, less that of (H₂O)₁₂ at a twelfth of the liquid's concentration. One minimum so stands for the liquid's many arrangements. Bound waters may come off as it relaxes, which leaves more than 12 outer ones, and those further ones are subtracted at water's own chemical potential. The solute's conformation isn't searched again among the waters, so it may keep an inner hydrogen bond that they would really open. A free ligand, or an ion with only water's ligands, usually has the mean of two or three independent searches. Any CCSD(T) value with outer waters is ωB97M-V's, plus what CCSD(T) changes in the reaction without them, in which each proton is for this counted as H₃O⁺ less H₂O. There is none if a species has another form among the waters.", "free_energies": "All methods share the terms for nuclear motion: a rigid rotor with B3LYP-D4's unscaled harmonic vibrations, from differences of its forces, with Grimme's free-rotor entropy for modes under about 100 cm⁻¹. Small imaginary wavenumbers, which waters' nearly free turns often give, count as real. The terms include the spin's multiplicity and the symmetry number, which for a complex and its clusters is that of its donors on the nearest ideal polyhedron, halved if it's chiral and its ligand isn't. A linear complex has the whole molecule's, if that is larger. Other forms, conformers and orbital degeneracy aren't counted. Solutes are at 1 mol/L, and water is the pure liquid.", "energies": "Final energies are single points by PySCF, in the def2-TZVPD basis with density fitting, in SMD's continuum of water at 25 °C, with SMD18's radii for Br and I and at least 2 Å for each metal. Elements past Kr have def2's scalar-relativistic core potentials, and there is no other relativity, no spin–orbit coupling and no counterpoise correction. The second continuum is C-PCM, with 1.2 times the van der Waals radii (1.32 Å for H, and at least 2.4 Å for metals) and no surface tensions. The values in a vacuum are on the same structures. There most ions with two or more negative charges don't bind their last electrons, which only the basis holds in. CCSD(T) is a composite estimate of its basis limit in a vacuum, with ωB97M-V's solvation energy added: Hartree–Fock in quadruple zeta, MP2's correlation extrapolated from triple and quadruple zeta (both by PySCF), and Psi4's DLPNO-CCSD(T) less its local MP2 in triple zeta, with its normal cut-offs, but for a tight one on pairs and looser ones on triples. The bases are jun-cc-pV(n+d)Z for H, B to F and Al to Cl, cc-pwCVnZ for the d block, and aug-cc-pwCVnZ less its highest diffuse shell for the heavier p block, with core potentials from Cu on. The d block's outer cores and the heavier p block's d shells are correlated, and other cores are frozen. On 14 small reactions of ours, the local approximation was 0.014 eV (0.6% of their mean size) from canonical CCSD(T) on average, and at most 0.04 eV (3%), and bound every complex a little too weakly. ", "water": "With outer waters, a water molecule's chemical potential is the step from (H₂O)₁₂ to (H₂O)₁₃, by the means of about 16 searches of each. Without them, it's that of one molecule in the continuum, at 55.34 mol/L.", "protons": "With outer waters, the proton's chemical potential is calculated, as the step from (H₂O)₁₂ to H⁺(H₂O)₁₂. Without them it isn't calculated: its hydration free energy is −1112.5 kJ/mol, which Tissandier and colleagues derived from measurements (as given by Kelly, Cramer and Truhlar, J. Phys. Chem. B 111, 408).", "properties": "Charges, spins and Wiberg's bond orders are of ωB97M-V's orbitals in SMD, in intrinsic atomic orbitals that are built on the free atoms' Hartree–Fock orbitals. The frontier levels are that calculation's too, where the lowest empty one is often a diffuse state, and the dipole is about the centre of mass.", "tests": "Of 464 species that were searched again with twice the starts, 13 came out over 14 kJ/mol lower with outer waters, which is 2.5 powers of ten in a constant, and 13 as much higher. The largest fall was 25 kJ/mol. Of 925 searches of outer waters on ions that had several, 1 ended over 25 kJ/mol above their middle one, or the lower of two. Such a stray is left out, but wouldn't be noticed in a complex with a ligand, which nearly always has only one. In 189 reactions with no outer waters, ωB97M-V/def2-QZVPPD was 2.9 kJ/mol from the main method on average (4.2% of their free energies' mean size). In 189 reactions with no outer waters, ωB97M-V by Psi4 was 0.9 kJ/mol from the main method on average (1.3% of their free energies' mean size).", "runs": "The runs below include those on rival forms, whose warnings needn't apply to the forms that are used."}, "results": [{"model": "with 12 outer waters", "equation": "[Ru(C₂H₈N₂)(H₂O)₄]²⁺ ⇌ [Ru(C₂H₈N₂)(OH)(H₂O)₃]⁺ + H⁺", "known_error": "Against 183 pKa values of complexes and oxoacids that were measured, or follow from measured constants, ωB97M-V's values with 12 outer waters were 1.6 powers of ten off on average (26% of their mean size), with a mean error of −0.3. The other methods' average misses were: PBE0-D3(BJ) 2.2, r²SCAN-D4 2.6, CCSD(T) 2.1 (on 81). Between like-charged cases that differ only in the ion or the ligand, the 1548 changes were off by 55% of their measured mean size, and 90% of the 1221 of a power of ten or more had the right sign. Within one oxidation state, the 563 changes were off by 80% of their measured mean size, and 85% of the 362 of a power of ten or more had the right sign. The check of ωB97M-V, whose marks were 2 powers of ten, 50% and 85%, was missed. For the 27 with this case's charges, the mean error was −0.4, with a standard deviation of 1.6. Too few have this ion or this ligand to give an error for those.", "scatter": "Independent searches of one solute's outer waters scatter by about 6 kJ/mol, which here is a standard deviation of about 1.4 in the value.", "pKa": {"ωB97M-V": 9.2, "PBE0-D3(BJ)": 6.7, "r²SCAN-D4": 5.6, "CCSD(T)": 9.2}, "agreement": "The 4 methods agree in sign, and span 3.6, or 39% of ωB97M-V's value. They share the structures and the model of the water, whose errors aren't in that spread."}, {"model": "with no outer waters", "equation": "[Ru(C₂H₈N₂)(H₂O)₄]²⁺ ⇌ [Ru(C₂H₈N₂)(OH)(H₂O)₃]⁺ + H⁺", "known_error": "Against 184 pKa values of complexes and oxoacids that were measured, or follow from measured constants, ωB97M-V's values with no outer waters were 3.7 powers of ten off on average (61% of their mean size), with a mean error of −1.6. The other methods' average misses were: PBE0-D3(BJ) 3.7, r²SCAN-D4 3.6, LC-ωPBE-D3(BJ) 3.8, CCSD(T) 4.3 (on 98). Between like-charged cases that differ only in the ion or the ligand, the 1583 changes were off by 91% of their measured mean size, and 87% of the 1256 of a power of ten or more had the right sign. Within one oxidation state, the 564 changes were off by 118% of their measured mean size, and 85% of the 363 of a power of ten or more had the right sign. The check of ωB97M-V, whose marks were 2 powers of ten, 50% and 85%, was missed. For the 27 with this case's charges, the mean error was −3.1, with a standard deviation of 2.6. Too few have this ion or this ligand to give an error for those.", "pKa": {"ωB97M-V": 10.2, "PBE0-D3(BJ)": 12.6, "r²SCAN-D4": 10.6, "LC-ωPBE-D3(BJ)": 13.3, "CCSD(T)": 11.8}, "agreement": "The 5 methods agree in sign, and span 3.1, or 30% of ωB97M-V's value. They share the structures and the model of the water, whose errors aren't in that spread.", "in_another_continuum": {"ωB97M-V in C-PCM": 10.2}}], "free_energy's_parts_kJ_per_mol": {"ωB97M-V energy in a vacuum": 711.6, "ωB97M-V SMD solvation": 517.5, "the protons' cited hydration": -1112.5, "B3LYP-D4 nuclear motion, with spin and symmetry": -58.5, "total with no outer waters": 58.0, "ωB97M-V change to the model with outer waters": -5.6, "total with 12 outer waters": 52.5}, "species": [{"species": "[Ru(C₂H₈N₂)(H₂O)₄]²⁺", "spin": "singlet", "spins_tried": ["singlet"], "coordination_number": 6, "shape": "octahedral", "opposite_each_other": ["H₂O and H₂O", "H₂O and amine N of C₂H₈N₂", "H₂O and amine N of C₂H₈N₂"], "bonds_to_the_centre": [{"donor": "amine N of C₂H₈N₂", "B3LYP-D4_lengths_Å": [2.095, 2.099], "ωB97M-V_bond_orders": [0.44, 0.44]}, {"donor": "H₂O", "B3LYP-D4_lengths_Å": [2.147, 2.149, 2.192, 2.195], "ωB97M-V_bond_orders": [0.28, 0.28, 0.24, 0.24]}], "ωB97M-V_charges_e": {"Ru": 0.82, "C₂H₈N₂": 0.54, "H₂O, on average": 0.16}, "most_positive_proton": {"on": "O", "ωB97M-V_charge_e": 0.434, "B3LYP-D4_bond_length_Å": 0.971}, "ωB97M-V_levels_eV": {"highest filled": -8.052, "lowest empty": 0.451}, "ωB97M-V_dipole_D": 2.24, "ωB97M-V_SMD_solvation_energy_kJ_per_mol": -840.2, "CCSD_T1_diagnostic": 0.0136, "B3LYP-D4_zero_point_energy_kJ_per_mol": 570.4, "symmetry_number": 2, "searched": {"relaxations by the learned potential": 528, "constitutions ranked by DFT": 16, "forms that DFT began to relax": 5}, "B3LYP-D4_harmonic_wavenumbers_cm⁻¹": "50 93 97 106 109 125 130 132 136 157 176 188 211 289 317 340 360 376 382 427 487 495 502 545 549 566 628 633 682 698 734 744 889 890 990 1010 1072 1095 1108 1172 1274 1308 1329 1381 1425 1456 1465 1589 1589 1592 1592 1598 1607 3058 3063 3112 3124 3448 3448 3511 3513 3733 3736 3744 3746 3802 3806 3816 3816", "B3LYP-D4_atoms_Å": "Ru 0.000 0.000 0.000; N -0.563 0.733 -1.880; C 0.517 1.617 -2.395; C 1.034 2.458 -1.242; N 1.414 1.545 -0.131; H -1.429 1.276 -1.796; H -0.764 0.003 -2.570; H 0.158 2.254 -3.218; H 1.321 0.973 -2.785; H 0.239 3.124 -0.873; H 1.884 3.081 -1.559; H 1.516 2.084 0.734; H 2.345 1.158 -0.318; O 1.414 -1.368 -0.863; O -1.416 1.342 0.896; O 0.612 -0.731 1.977; O -1.533 -1.565 0.076; H 1.905 -1.020 -1.627; H 1.001 -2.188 -1.184; H -1.083 1.796 1.688; H -2.228 0.894 1.186; H 0.638 -0.045 2.665; H 1.500 -1.125 1.985; H -1.340 -2.263 0.723; H -1.681 -2.032 -0.762", "its_clusters_with_outer_waters": [{"hydrogen_bonds_given_to_the_outer_waters": 10, "hydrogen_bonds_taken_from_them": 4, "ωB97M-V_charge_on_them_e": 0.4, "B3LYP-D4_bonds_to_the_centre_Å": {"amine N of C₂H₈N₂": [2.095, 2.101], "H₂O": [2.156, 2.164, 2.213, 2.217]}, "ωB97M-V_chemical_potential_less_that_with_no_outer_waters_kJ_per_mol": -17.9}], "the_first_cluster's_B3LYP-D4_atoms_Å": "Ru 0.000 0.000 0.000; N -0.253 0.796 -1.922; C 0.825 1.783 -2.189; C 1.088 2.569 -0.917; N 1.329 1.616 0.198; H -1.162 1.263 -1.988; H -0.256 0.086 -2.659; H 0.553 2.459 -3.015; H 1.727 1.228 -2.483; H 0.205 3.172 -0.658; H 1.940 3.254 -1.051; H 1.213 2.114 1.085; H 2.304 1.306 0.181; O 1.576 -1.291 -0.728; O -1.604 1.246 0.721; O 0.320 -0.776 2.052; O -1.431 -1.648 -0.367; H 2.330 -0.849 -1.202; H 1.188 -1.949 -1.354; H -1.237 2.033 1.198; H -2.149 0.779 1.409; H 0.136 -0.123 2.770; H 1.250 -1.083 2.154; H -1.677 -2.105 0.473; H -0.982 -2.316 -0.937; O -1.798 -2.458 2.182; H -0.920 -2.022 2.308; H -1.740 -3.336 2.586; O -1.435 -1.741 -4.145; H -1.044 -0.992 -4.621; H -2.119 -1.345 -3.552; O -0.414 3.140 2.268; H -0.925 3.917 2.539; H -0.468 2.509 3.024; O -3.357 1.871 -1.373; H -2.785 1.748 -0.584; H -3.424 0.965 -1.742; O 0.062 -2.947 -2.238; H -0.409 -2.549 -3.018; H 0.182 -3.887 -2.434; O 2.846 -1.667 1.652; H 3.188 -2.531 1.926; H 2.473 -1.786 0.746; O 4.331 0.530 0.884; H 3.932 -0.274 1.289; H 5.248 0.554 1.196; O -0.664 0.974 3.912; H -0.563 0.849 4.867; H -1.575 0.663 3.682; O -3.225 -0.806 -2.250; H -4.048 -1.318 -2.241; H -2.695 -1.139 -1.485; O -2.916 0.014 2.724; H -2.754 -0.949 2.626; H -3.887 0.141 2.848; O 3.780 -0.098 -1.726; H 4.422 -0.738 -2.069; H 4.118 0.153 -0.831; O -5.618 0.398 3.038; H -5.985 0.941 2.322; H -5.844 0.881 3.849"}, {"species": "[Ru(C₂H₈N₂)(OH)(H₂O)₃]⁺", "spin": "singlet", "spins_tried": ["singlet"], "coordination_number": 6, "shape": "octahedral", "opposite_each_other": ["H₂O and OH", "H₂O and amine N of C₂H₈N₂", "H₂O and amine N of C₂H₈N₂"], "bonds_to_the_centre": [{"donor": "amine N of C₂H₈N₂", "B3LYP-D4_lengths_Å": [2.098, 2.099], "ωB97M-V_bond_orders": [0.43, 0.43]}, {"donor": "OH", "B3LYP-D4_lengths_Å": [2.079], "ωB97M-V_bond_orders": [0.45]}, {"donor": "H₂O", "B3LYP-D4_lengths_Å": [2.21, 2.212, 2.221], "ωB97M-V_bond_orders": [0.22, 0.22, 0.22]}], "ωB97M-V_charges_e": {"Ru": 0.79, "C₂H₈N₂": 0.51, "H₂O, on average": 0.13, "OH": -0.69}, "most_positive_proton": {"on": "O", "ωB97M-V_charge_e": 0.429, "B3LYP-D4_bond_length_Å": 0.97}, "ωB97M-V_levels_eV": {"highest filled": -7.145, "lowest empty": 0.561}, "ωB97M-V_dipole_D": 6.93, "ωB97M-V_SMD_solvation_energy_kJ_per_mol": -322.7, "CCSD_T1_diagnostic": 0.0156, "B3LYP-D4_zero_point_energy_kJ_per_mol": 532.5, "symmetry_number": 1, "searched": {"relaxations by the learned potential": 176, "constitutions ranked by DFT": 7, "forms that DFT began to relax": 9}, "B3LYP-D4_harmonic_wavenumbers_cm⁻¹": "39 62 69 95 107 120 129 133 142 167 176 189 202 280 309 322 323 343 421 452 482 486 493 515 539 589 606 618 682 726 804 887 889 985 1010 1072 1089 1099 1165 1273 1304 1328 1380 1423 1452 1458 1584 1587 1590 1593 1596 3053 3057 3106 3117 3437 3444 3507 3510 3725 3727 3753 3790 3800 3803 3823", "B3LYP-D4_atoms_Å": "Ru 0.000 0.000 0.000; N 0.934 -1.497 -1.136; C 0.891 -2.775 -0.378; C -0.467 -2.891 0.290; N -0.702 -1.655 1.081; H 0.445 -1.619 -2.029; H 1.904 -1.283 -1.383; H 1.685 -2.740 0.384; H 1.082 -3.641 -1.032; H -0.518 -3.792 0.921; H -1.259 -2.960 -0.471; H -0.186 -1.719 1.965; H -1.690 -1.604 1.347; O 0.852 1.672 -1.170; O -1.008 1.486 1.288; O 1.623 0.229 1.279; O -1.728 -0.134 -1.388; H 0.353 2.501 -1.083; H -1.160 2.344 0.859; H -2.568 -0.347 -0.951; H 1.736 1.881 -0.822; H 2.062 -0.619 1.433; H -1.904 0.692 -1.867; H -0.423 1.685 2.039", "its_clusters_with_outer_waters": [{"hydrogen_bonds_given_to_the_outer_waters": 8, "hydrogen_bonds_taken_from_them": 5, "ωB97M-V_charge_on_them_e": 0.0, "B3LYP-D4_bonds_to_the_centre_Å": {"amine N of C₂H₈N₂": [2.097, 2.105], "OH": [2.129], "H₂O": [2.193, 2.219, 2.223]}, "ωB97M-V_chemical_potential_less_that_with_no_outer_waters_kJ_per_mol": -30.6}], "the_first_cluster's_B3LYP-D4_atoms_Å": "Ru 0.000 0.000 0.000; N 0.732 -1.369 -1.422; C 0.678 -2.735 -0.845; C -0.608 -2.875 -0.049; N -0.675 -1.756 0.926; H 0.156 -1.344 -2.269; H 1.690 -1.170 -1.736; H 1.546 -2.859 -0.179; H 0.739 -3.509 -1.627; H -0.654 -3.853 0.456; H -1.478 -2.793 -0.717; H -0.071 -1.972 1.726; H -1.620 -1.694 1.310; O 0.800 1.786 -1.055; O -0.818 1.362 1.549; O 1.823 -0.128 1.093; O -1.893 0.174 -1.092; H 0.423 2.600 -0.654; H -0.914 2.266 1.164; H -2.665 -0.206 -0.591; H 1.776 1.811 -0.903; H 2.113 -1.046 1.194; H -2.145 1.101 -1.315; H -0.140 1.436 2.266; O -3.006 0.168 2.689; H -2.231 0.614 2.267; H -2.622 -0.611 3.160; O -1.874 -1.835 4.215; H -1.238 -1.201 4.638; H -1.322 -2.494 3.768; O -3.897 -0.885 0.346; H -4.785 -0.565 0.126; H -3.691 -0.508 1.240; O 3.349 1.209 -0.445; H 4.022 1.719 0.027; H 2.839 0.650 0.252; O -0.295 1.940 -3.611; H -0.636 1.033 -3.776; H 0.222 1.852 -2.777; O -0.374 0.163 5.316; H 0.238 0.471 4.607; H -1.132 0.790 5.283; O -0.878 3.651 0.085; H -1.522 3.520 -0.653; H -0.876 4.596 0.298; O -2.725 1.680 5.036; H -2.951 1.235 4.186; H -2.623 2.617 4.810; O -1.386 -0.655 -3.646; H -1.732 -0.451 -2.744; H -2.163 -0.862 -4.186; O -2.337 2.744 -1.995; H -1.680 2.577 -2.720; H -3.159 3.026 -2.423; O 1.235 1.064 3.265; H 1.876 1.769 3.433; H 1.573 0.544 2.443; O 3.617 -0.708 -2.380; H 3.529 -0.281 -3.245; H 3.624 0.036 -1.731"}], "run_times": ["a search by a learned potential (OrbMol-v2, with a cheap continuum), with single points by B3LYP-D4 in C-PCM water in PySCF, 2 runs (3 to 28 atoms): 18 to 371 s each on 8 vCPUs (AMD EPYC).", "relaxation of the likeliest forms by B3LYP-D4 in C-PCM water, in PySCF, 2 runs (25 to 27 atoms): 490 to 848 s each on 8 vCPUs (AMD EPYC).", "a search by a learned potential (OrbMol-v2, with a cheap continuum), with single points and forces by B3LYP-D4 in C-PCM water in PySCF, 3 runs (27 to 28 atoms): 240 to 473 s each on 8 vCPUs (AMD EPYC, Intel Xeon).", "relaxation of the likeliest forms by B3LYP-D4 in C-PCM water, in PySCF (3 atoms): 17 s on 4 vCPUs (AMD EPYC).", "vibrations by B3LYP-D4 in C-PCM water, in PySCF (3 atoms): 5 s on 4 vCPUs (AMD EPYC).", "def2-TZVPD single points in PySCF, in four functionals in SMD water, and in ωB97M-V also in C-PCM and a vacuum, 9 runs (3 to 25 atoms): 11 to 894 s each on 4 vCPUs (AMD EPYC, Intel Xeon).", "vibrations by B3LYP-D4 in C-PCM water, in PySCF, 2 runs (24 to 25 atoms): 615 to 764 s each on 16 vCPUs (AMD EPYC, Intel Xeon).", "a search of outer waters by a learned potential (OrbMol-v2, with a cheap continuum), 2 runs (60 to 61 atoms): 1,081 to 1,284 s each on 32 vCPUs (AMD EPYC).", "relaxation with outer waters by B3LYP-D4 in C-PCM water, in PySCF, 2 runs (60 to 61 atoms): 1,175 to 2,005 s each on 16 vCPUs (AMD EPYC).", "vibrations with outer waters by B3LYP-D4 in C-PCM water, in PySCF, 6 runs (60 to 61 atoms): 1,748 to 6,781 s each on 32 vCPUs (AMD EPYC, Intel Xeon).", "def2-TZVPD single points in PySCF, in three functionals in SMD water, 2 runs (60 to 61 atoms): 1,041 to 1,101 s each on 32 vCPUs (AMD EPYC, Intel Xeon)."]}